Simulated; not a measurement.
{"formula": "K2Si2O5", "space_group": "Cc", "property": "point defect", "of": {"defect": "K vacancy", "site": ["K", "4a", 0.1587, 0.2236, 0.6012]}, "method": {"name": "r²SCAN supercell at one k-point, searched from several starting structures in PBEsol, corrected for its size, and set against HSE06's band edges", "program": "VASP 6.6.1, with our DFT code for the band edges and the permittivity, and pydefect 0.10.1 for the correction", "known_error": "This sort of defect wasn't checked systematically, but donors' levels deeper than 0.1 eV were 0.4 eV from measured ones on average, and anion vacancies' 0.6 eV, and localised holes were up to 0.8 eV too deep; formation energies were 0.5 eV off for Schottky and Frenkel pairs, nearly all in halides, and a like calculation of neutral oxygen vacancies was 0.8 eV off."}, "notes": ["The remaining notes are on the crystal's structure and ground state.", "The gap in r²SCAN is typically 20 to 30% too narrow, by our tests."], "caution": "Some of these results are doubtful; see the notes after them.", "structure": {"cell": {"a": 16.445, "b": 11.258, "c": 9.958, "beta": 116.19}, "sites": [["K", "4a", 0, 0.015, 0], ["K", "4a", 0.0221, 0.2366, 0.7626], ["K", "4a", 0.0611, 0.4768, 0.9441], ["K", "4a", 0.1587, 0.2236, 0.6012], ["K", "4a", 0.3106, 0.2318, -0.0035], ["K", "4a", 0.363, 0.2413, 0.4082], ["Si", "4a", 0.1046, 0.2713, 0.2158], ["Si", "4a", 0.2007, 0.0269, 0.3541], ["Si", "4a", 0.2205, 0.4839, 0.8026], ["Si", "4a", 0.3284, 0.0175, 0.7001], ["Si", "4a", 0.3416, 0.4823, 0.6433], ["Si", "4a", 0.446, 0.2525, 0.8028], ["O", "4a", 0.0404, 0.298, 0.3023], ["O", "4a", 0.047, 0.2432, 0.0455], ["O", "4a", 0.1199, 0.058, 0.7625], ["O", "4a", 0.1614, 0.3804, 0.8191], ["O", "4a", 0.1658, 0.3915, 0.2402], ["O", "4a", 0.1791, 0.1705, 0.3202], ["O", "4a", 0.2374, 0.015, 0.5372], ["O", "4a", 0.2557, 0.4411, 0.677], ["O", "4a", 0.2907, 0.0039, 0.828], ["O", "4a", 0.3086, 0.4815, 0.4605], ["O", "4a", 0.3647, 0.1558, 0.7126], ["O", "4a", 0.3818, 0.3959, 0.22], ["O", "4a", 0.4004, 0.0818, 0.2235], ["O", "4a", 0.4155, 0.3716, 0.6954], ["O", "4a", 0.4641, 0.2762, 0.9689]], "relaxed_in": "r²SCAN", "starting_structure": "a measured one from the Crystallography Open Database"}, "values": {"host_band_gap_eV": 6.17, "stable_charges": [0, -1], "further_charges_may_be_stable": true, "transition_levels": [{"charges": "0/-1", "above_valence_band_eV": 2.01, "below_conduction_band_eV": 4.16, "kind": "hole localised at the defect"}], "formation_energy_with_fermi_level_at_valence_band_top_eV": {"0": 1.19, "-1": 3.2}, "formation_energy_with_fermi_level_in_mid_gap_eV": 0.11, "growth_for_these_energies": {"favours_the_defect": "most", "chemical_potentials_from_elements_at_0_K_eV": {"K": -2.59}, "in_equilibrium_with": ["O₂ gas at 1000 K and 1 bar", "solid K₂Si₄O₉ from the Materials Project"]}, "opposite_growth": {"chemical_potentials_from_elements_at_0_K_eV": {"K": -0.57}, "in_equilibrium_with": ["elemental Si", "solid K₂SiO₃ (structure by analogy)"], "adds_to_formation_energy_eV": 2.02}, "unpaired_electrons": {"0": 1, "-1": 0}, "capture_of_a_carrier": {"charge_before": 0, "captures": "electron", "zero_phonon_line_eV": 4.16, "relaxation_energy_eV": 1.4, "mean_phonon_energy_meV": 84, "huang_rhys_factor": null, "classical_barrier_to_nonradiative_capture_eV": 1.37, "emission_peak_if_radiative_eV": 2.76, "emission_width_at_300_K_eV": 0.84}}, "ground_state": {"method": "r²SCAN", "program": "our DFT code", "energy_above_hull_meV_per_atom": 0, "magnetic_order": "none"}, "notes_on_the_results": {"notes": ["Charges from +1 to −1 were calculated, in a supercell of 54 atoms whose images lie 10.0 Å apart. There, at one mean-value k-point, away from Γ, VASP relaxed nine defect structures with PBEsol, and then, with r²SCAN, the best at each charge that the defect held. A relaxation stops, often at its first step in the second functional, once it is predicted to gain under 4 meV more in the first or 8 meV in the second, and that gain is counted. One that runs out of steps may have up to 50 meV left. The size correction (after Kumagai and Oba) uses a static permittivity of 5.5 to 7.3 by axis. Of three sites it is on the one that is lowest at a charge of −1, by 0.20 and 0.53 eV in PBEsol. Its other charges were started only there, and on another site its levels may differ. Of the six sites that K has, only three were calculated.", "Aligned by the mean electrostatic potential, HSE06's valence-band top lies 0.81 eV below r²SCAN's, and its conduction-band bottom 0.27 eV above r²SCAN's, whose gap is 5.09 eV with the supercell's settings. Unless it is said below, a deep level stays put while those edges move, so its depth changes by that edge's shift.", "At the level (0/−1) the hole is localised on a single O (one with 3 K and 1 Si neighbours). Its energy is taken from the orbital that it empties, in the distorted cell with that orbital filled, since r²SCAN would spread it out, and moves with the valence-band top from r²SCAN to HSE06. It isn't known whether the defect can turn positive, since no starting structure put a second hole into the first one's distortion.", "At a charge of −1, its 8 nearest O (at first 2.71 to 3.16 Å away) move by up to 0.4 Å outwards, and its nearest K (at first 3.29 Å away) moves about 0.15 Å inwards. At a charge of 0 the defect has the localised hole. 86% of its orbital is on one O, with 7% on another O nearby. The first O's bond to Si, of 1.56 Å, lengthens by 0.08 Å, and its 3 bonds to K, of 2.60 to 2.90 Å, lengthen by between 0.10 and 0.73 Å. The O moves 0.30 Å relative to those neighbours.", "At a charge of 0 the defect can capture an electron from the conduction-band bottom, which frees 4.16 eV. The atoms then move, by 4.2 amu^½ Å in mass-weighted distance, and give 1.40 eV to phonons, so the emission peaks at 2.76 eV. Of that relaxation, 0.52 eV is the correction for the cell's size, mostly for the ions' polarisation beyond it. The motion and its forces are only those within the cell. By the forces that set off that motion, the phonons' mean energy is 84 meV, and so the Huang–Rhys factor is 17. That makes the band 0.81 eV wide at half its height in the cold, and 0.84 eV at 300 K. The two states' parabolas cross 1.4 eV up, which is the classical barrier to capture without light. Any error in HSE06's gap passes into these energies. Stiff modes rule the phonons' mean energy, and far softer ones the atoms' motion, so that Huang–Rhys factor can't be trusted. In our tests in GaN, this method's emission peaks were 0.15 to 0.9 eV too low.", "By this method a hole also traps itself in the perfect crystal, by 1.23 eV, so no more than the rest of its depth binds it to the defect.", "O₂ is taken as no richer than at 1000 K and 1 bar, and all else is at 0 K. With the Fermi level less than 2.97 eV below the conduction-band bottom its energy is below zero, so it would form until it had pushed the Fermi level back.", "HSE06 often makes so wide a gap too narrow, by a few tenths of an eV or, in the widest, by over 2 eV, so levels may lie further from one edge or both than is given, and one just inside the true gap may be missed. The edges' error also passes into the formation energies of charged states, and of those with a shallow or localised carrier.", "Another form of this crystal is 4 meV per atom lower, so this one may be unstable to a distortion that this supercell can't hold."]}, "run_times": {"this_property": ["Our DFT code, r²SCAN single point (54 atoms, 12 k-points): 25 s on 16 vCPUs (Intel Xeon).", "Our DFT code, HSE06 single point (54 atoms, 9 k-points): 2.9 min on 32 vCPUs (Intel Xeon).", "Our DFT code, r²SCAN single point with band energies (54 atoms, 3×3×3 k-mesh, bands at 4 k-points): 20 s on 16 vCPUs (Intel Xeon).", "Our DFT code, r²SCAN DFPT Γ-point phonons, permittivity and Born charges with their ground state (54 atoms, 12 k-points, further k-points of its own for the field's response): 6.5 min on 16 vCPUs (Intel Xeon).", "pydefect, finite-size charge corrections, 17 runs: 2 to 3 s each on 4 vCPUs, summing to 38 s.", "Its runs, timed or not, include those on the perfect crystal, and any on an element, but not those behind its hull of competing phases."]}}